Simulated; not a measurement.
{"formula": "BaSeO4", "space_group": "Pnma", "property": "large polarons", "method": {"name": "r²SCAN, by Fröhlich's model and Feynman's solution of it, from the band masses, the Born charges and the vibrations at Γ", "program": "dft", "known_error": "In our tests on six simple semiconductors and halides, the electrons' coupling lay within 20% of the value that follows from measurements in five (listed by Devreese, arXiv:cond-mat/0004497) and was half of it in CuCl (whose measured phonon we took from memory), and holes, edges of d or f bands and compounds of Pb, Bi or Po weren't tested."}, "notes": ["Spin–orbit coupling is left out. Where the edge is made of the p, d or f levels of Se, it can change a mass severalfold, and the other values change with the mass.", "Masses are in electron masses, at the polar phonons' energy from each band edge, and α is the Fröhlich coupling. The model leaves out short-range forces, which can trap a carrier whatever its α.", "Here k is in the reciprocal vectors of the cell that is given.", "The remaining notes are on the crystal's structure and ground state.", "The gap in r²SCAN is typically 20 to 30% too narrow, by our tests."], "caution": "Some of these results are doubtful; see the notes after them.", "structure": {"cell": {"a": 9.043, "b": 5.694, "c": 7.383}, "sites": [["Ba", "4c", 0.1819, 0.25, 0.1583], ["Se", "4c", 0.0649, 0.25, 0.6847], ["O", "4c", 0.2022, 0.25, 0.5388], ["O", "4c", 0.4018, 0.25, 0.911], ["O", "8d", 0.0808, 0.0158, 0.8157]], "relaxed_in": "r²SCAN", "starting_structure": "a measured one from the Crystallography Open Database"}, "values": {"electron_frohlich_coupling": 4.99, "electron_polaron_binding_meV": 147, "electron_polaron_mass_m_e": 2.2, "hole_frohlich_coupling": null, "hole_polaron_binding_meV": null, "hole_polaron_mass_m_e": null, "mean_longitudinal_polar_phonon_meV": 27}, "ground_state": {"method": "r²SCAN", "program": "dft", "energy_above_hull_meV_per_atom": 0, "magnetic_order": "none"}, "notes_on_the_results": {"notes": ["ε∞ is 2.93 and ε₀ is too large to be sure of, and 1/ε∞ − 1/ε₀, as a mean over directions, is 0.273. The longitudinal polar modes that screen most lie between 8 and 113 meV. One mean stands for them only roughly.", "Electrons, at Γ: the conductivity mass is 0.56, and α uses ⟨√m⟩² = 0.56. Summed over the polar modes, α is 4.99, and with a mean phonon of 27 meV the length √(ħ/2mω) is 15.8 Å. The polaron is bound by 147 meV, and its mass is 2.2.", "Holes, at a point near k = (0, 0, 0.28): the conductivity mass is 3.1, and α uses ⟨√m⟩² = 3.5. Summed over the polar modes, α is 12.17, and with a mean phonon of 28 meV the length √(ħ/2mω) is 6.3 Å. The polaron is bound by 514 meV, and its mass is 2400. With the band's anisotropy, the coupling is taken to add to the polaron's mass as α = 14.91 would in a round band. By direction and band, the masses run from about 1.9 to 9.2 or more, so one mass stands for them only roughly. The polaron's binding and mass are unsure, since so strongly coupled a carrier may well trap itself and hop, which a large polaron's model doesn't describe. None of these numbers for the holes counts as a value, since in r²SCAN another valley at the zone-boundary point k = (0.5, 0, 0.5), or a flat stretch of the band, lies within 0.05 eV of their edge, and the model leaves that out.", "The lowest vibration at Γ, at 7 cm⁻¹, is too near zero to tell whether the crystal would distort."]}, "run_times": {"this_property": ["r²SCAN DFPT Γ-point phonons, permittivity and Born charges with their ground state (24 atoms, 24 k-points, further k-points of its own for the field's response): 58 s on 16 vCPUs (AMD EPYC).", "r²SCAN single point with band energies, 2 runs (24 atoms, 24 k-points): 12 s (bands at 56 k-points) and 19 s (bands at 105 k-points) on 16 vCPUs (AMD EPYC).", "r²SCAN single point with band energies, 3 runs (24 atoms, 24 k-points): from 10 s to 11 s (both of those: bands at 8 k-points) on 4 vCPUs (AMD EPYC), summing to 32 s.", "Together these used 26 vCPU-minutes."]}}